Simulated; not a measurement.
{"formula": "YAl3(BO3)4", "space_group": "R32", "property": "point defect", "of": {"defect": "Si on B's site", "site": ["B", "9e", 0.557, 0, 0.5]}, "method": {"name": "HSE06 supercell at one k-point, with the atoms held where r²SCAN left them after a search in PBEsol, and corrected for its size", "program": "VASP 6.6.1, with our DFT code for the band gap and the permittivities, and pydefect 0.10.1 for the correction", "known_error": "Twenty donors' levels were 0.13 eV from measured ones on average, but the eight deeper than 0.1 eV were 0.3 off and the worst 1.2."}, "notes": ["Only the nearest neighbours are listed, so longer bonds may be left out.", "The remaining notes are on the crystal's structure and ground state.", "The gap in r²SCAN is typically 20 to 30% too narrow, by our tests."], "caution": "Some of these results are doubtful; see the notes after them.", "structure": {"cell": {"a": 9.286, "c": 7.225}, "sites": [["Y", "3a", 0, 0, 0], ["Al", "9d", 0.4442, 0, 0], ["B", "3b", 0, 0, 0.5], ["B", "9e", 0.557, 0, 0.5], ["O", "9e", 0.1488, 0, 0.5], ["O", "9e", 0.4087, 0, 0.5], ["O", "18f", 0.0331, 0.816, 0.1881]], "relaxed_in": "r²SCAN", "starting_structure": "a calculated one from the Materials Project"}, "values": {"host_band_gap_eV": 7.37, "stable_charges": [1, -1], "further_charges_may_be_stable": true, "transition_levels": [{"charges": "+1/-1", "above_valence_band_eV": 5.34, "below_conduction_band_eV": 2.03}]}, "ground_state": {"method": "r²SCAN", "program": "our DFT code", "energy_above_hull_meV_per_atom": 0, "magnetic_order": "none"}, "notes_on_the_results": {"notes": ["Charges from +1 to −3 were calculated, in a supercell of 120 atoms whose images lie 11.0 Å apart. There, at one mean-value k-point, away from Γ, VASP relaxed 17 defect structures with PBEsol, and then, with r²SCAN, the best at each charge that the defect held. A relaxation stops, often at its first step in the second functional, once it is predicted to gain under 4 meV more in the first or 8 meV in the second, and that gain is counted. One that runs out of steps may have up to 50 meV left. The size correction (after Kumagai and Oba) uses a static permittivity of 9.8 to 10.9 by axis. Of two sites it is on the one that is lowest at a charge of +1, by 0.49 eV in PBEsol. Its other charges were started only there, and on another site its levels may differ.", "VASP then ran HSE06 on five of the defect's structures and on the perfect cell, with the atoms held. Those are the states that were stable in r²SCAN or might become so, and the hybrid hasn't tested any other charge. The valence-band top is the perfect cell's highest level, moved by r²SCAN's step from its k-point to the true top, and the gap of 7.4 eV is HSE06's by our DFT code.", "A charge of −2 isn't counted, since in r²SCAN the last carrier at −2 lies on the host, and is repelled by the defect.", "As the Fermi level rises through the gap, the defect's charge seems to go from +1 to −1, then −2. (+1/−1) lies 5.34 eV above the valence-band top and 2.03 eV below the conduction-band bottom. It takes more than one electron at once (negative U), and there the charge 0 lies 0.65 eV higher. (−1/−2) isn't settled, and came out 7.15 eV above the valence-band top and 0.21 eV below the conduction-band bottom.", "Counting from the valence-band top, the study from r²SCAN's energies, in the same gap, has (+1/−1) at 5.35 eV; (−1/−2) at 7.10 eV. Not all of that study's levels are settled.", "At a charge of +1, it has 4 O at 1.59 to 1.75 Å, where B had 3 O at 1.37 Å, and lies 0.5 Å off the site. At a charge of −1, it has 3 O at 1.61 to 1.67 Å, where B had 3 O at 1.37 Å, and lies 0.5 Å off the site. At a charge of −2, with one unpaired electron and 61% of the atoms' spin on one Y, it has 3 O at 1.63 to 1.74 Å, where B had 3 O at 1.37 Å, and lies 0.5 Å off the site.", "That near the conduction-band bottom, and at so high a charge, (−1/−2) may not lie in the gap at all, given the error of the correction for the cell's size.", "HSE06 often makes so wide a gap too narrow, by a few tenths of an eV or, in the widest, by over 2 eV, so levels may lie further from one edge or both than is given, and one just inside the true gap may be missed."]}, "run_times": {"this_property": ["Our DFT code, r²SCAN single point (20 atoms, 4×4×4 k-mesh): 9 s on 4 vCPUs (AMD EPYC).", "Our DFT code, HSE06 single point with band energies (20 atoms, 28 k-points, bands at 4 k-points): 42 s on 16 vCPUs (AMD EPYC).", "Our DFT code, r²SCAN single point with band energies (20 atoms, 100 k-points, bands at 4 k-points): 10 s on 4 vCPUs (AMD EPYC).", "Our DFT code, r²SCAN DFPT Γ-point phonons, permittivity and Born charges with their ground state (20 atoms, 4×4×4 k-mesh, further k-points of its own for the field's response): 20 s on 16 vCPUs (AMD EPYC).", "pydefect, finite-size charge corrections, 22 runs: 2 to 3 s each on 4 vCPUs, summing to 50 s.", "Its runs, timed or not, include those on the perfect crystal, and the semilocal search for the defect's structures."]}}